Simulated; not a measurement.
{"title": "A matched pair for the selective deposition of HfO₂: HfCpCl₃, with Hacac as the inhibitor, on Cu(111) and on SiO₂", "precursor": "HfCpCl₃ [trichloro(cyclopentadienyl)hafnium]", "inhibitor": "Hacac [acetylacetone (enol)]", "co-reactant": "H₂O [water]", "series": ["Selective deposition: each precursor, after Hacac [acetylacetone (enol)], on two surfaces. The first is bare Cu(111), and the second is amorphous SiO₂ with 4.1 OH per nm²", "Selective deposition: HfCpCl₃ [trichloro(cyclopentadienyl)hafnium], after each inhibitor, on two surfaces. The first is bare Cu(111), and the second is amorphous SiO₂ with 4.1 OH per nm²"], "method": "Plane-wave PAW DFT, on periodic slabs. Learned potentials quenched any glass and proposed the poses and paths, and r²SCAN+rVV10 refined the lowest, so it gives the structures, bond lengths and charges. The other functionals' energies are single points on those structures, with hybrids only where the slab has a gap. A lower pose or path may exist, and only a few sorts of first reaction were searched. On a layer those were up to three sorts at what is left of the surface, and one attack on the inhibitor.", "known_errors": "Such calculations failed our test of whether they predict a measured selectivity. A kinetic rule, which we fixed beforehand, turned their energies into a call of growth on one surface, on the other, or with no selectivity. It was right for 22 of 50 published cases (44%), where always saying “no selectivity” is right for 25. Of the 25 selective cases it got 6 and had 3 backwards, and it called 9 of the other 25 selective. Where all the functionals agreed it was right for 19 of 38. On 24 further cases it got 11, as does that same guess. This tests the slabs, the energies and that rule together, and says nothing of any one energy's accuracy. The simpler comparisons of rates that are given here weren't tested themselves, and neither they nor the methods' agreement should be read as a forecast of whether or where a film grows. Each surface is one small, ideal patch, which is taken to stay as it is. A rate is that of the most reactive site that was found, however scarce, so a face with few such sites can seem as reactive as one with many. Steps, grain boundaries, dirt, later reactions, the precursor's decomposition in the gas and the growth of nuclei are left out, so a ratio of first steps' rates isn't a film's selectivity. This method's transition states missed our check against measurements: r²SCAN+rVV10 put 18 of 19, mostly of small molecules on silicon and metals, lower against the gas than experiments do, and was off by 0.38 eV on average (76% of their mean size, or 3.7 decades in a rate at 250 °C), and rev-vdW-DF2 by 0.30 eV (59%). A second check judged r²SCAN+rVV10's mean errors by pass marks that we fixed beforehand. Its measurements are mostly of small molecules, and its desorptions mostly of weakly bound ones, near 200 K. The 55 free-energy barriers to desorption from metals were 22% off, mostly too high, which passes, but is no better than guessing one value for all (rev-vdW-DF2 was 30% off, mostly too low, and misses). Without Au and Ag r²SCAN+rVV10's error is 32%, which would miss. The 31 on bare oxides and graphite were 18% off, which passes (rev-vdW-DF2 was 29% off, and misses). The 20 prefactors of desorption were 1.5 decades off, mostly too high, which only just passes, but is no better than guessing one value for all. The 16 free-energy barriers to a first reaction on metals were 26% off, mostly too low, which misses (rev-vdW-DF2 was 26% off, mostly too low, and misses). The 14 free-energy barriers to a layer's decomposition on metals were 51% off, mostly too high, which misses, and is no better than guessing one value for all (rev-vdW-DF2 was 50% off, and misses). The worst was four times too high, in a perfect layer that left its fragments no free site, and 3 more layers gave no value. The 10 chances that a precursor reacts at a collision were 4.2 decades off, too high in 8, which misses, and is no better than guessing one value for all (rev-vdW-DF2 was 4.0 decades off, too high in 8, and misses). About half of those references are our estimates from the dose that saturates a face, whereas the calculation is for its best site. The 12 chances that H₂ or CH₄ reacts at a collision with a metal were 1.6 decades off, too high in 12, which passes (rev-vdW-DF2 was 1.0 decades off, too high in 10, and passes). The 43 full layers' densities were 27% off, which misses. On metals the outcome was right for 42 of 43 molecules that react on heating, and 18 of 27 that leave whole, which misses. Another 5 of its slowest cases hadn't ended. No rate was checked for a precursor of Mo, Ru or Hf, on a native oxide, or for any precursor on a layer. The SiO₂ slab isn't in its lowest form. The values here count from the slab as it was prepared, unless they say otherwise.", "definitions": "Energies are electronic ones, in eV, with no zero-point term. A binding energy, a top and a reaction energy count from the surface and the molecule apart, and are negative where they lie lower. A reaction's top is its highest saddle, or what stands in for one, and its products may lie higher still. Its barrier is that top above the whole molecule's bound state, as it's given. No barrier was searched between that state and the gas or a path's start, so the desorption barrier is taken as the binding's size. A reaction's values are those of the site where its path was followed, and its product may lie lower at another. A table of the fastest reaction's rates takes each method's own fastest at each temperature. But on a layer each reaction's way in from the gas was followed too, and gives the top where it's the harder step. A layer's loss counts from the intact layer, with any co-reactant apart. It's that of one of the better-held molecules, so a weaker one may go sooner, and the last ones later. A method that has no value for it is given r²SCAN+rVV10's in the fates. Those and the uptakes are a freshly dosed layer's, before any co-reactant. A star marks what is bound to the surface, and ·H a molecule or ligand that has taken up a hydrogen.", "rates": {"about": "Rates are by transition-state theory, from each named method's energies on r²SCAN+rVV10's structures, with a value for each temperature. The spread is the range of the methods' logarithms. rev-vdW-DF2 and optB88-vdW are close kin, so their agreement shows little. Gases are ideal, with their translation, rigid rotation, symmetry number and spin. Calculated vibrations are r²SCAN+rVV10's harmonic ones, of the whole molecule and of the surface's light atoms that it engages. A small imaginary one counts as real, and any under 50 cm⁻¹ is raised to that. Estimated vibrations come from a rule of ours, which turns a gas's rigid motions into soft vibrations and is fitted to calculated ones, so their prefactors are only typical ones. On 919 calculated states, most of them outside that fit, it misses the free energy's thermal part by 12% on average (about 13-fold in a rate at 280 °C), and by far more with bulky ligands, so it's shifted to match a like calculated state where there is one. For a bulky precursor that is bonded or reacting on an insulator's layer, that shift instead comes from fits of ours to how tightly its structure is held, made on about 4,000 calculated states. With each face left out in turn, they miss those states' thermal part by 5% on average (about threefold in a rate at 250 °C). They're less sure in the most crowded states, and at a top that is no saddle. On a conductor's layer the same fits are used, and are less sure, since they were made on insulators. They're corrected there by half of their mean miss on the clean face, for that precursor or else for others. Every site is taken to cover 0.2 nm², to match the calculated one, to ignore its neighbours and to trap each molecule that strikes it while it's empty. Desorption follows from that by detailed balance. “At once” marks a constant over kT/h, about 10¹³ s⁻¹, where this theory fails and no spread is given. A reaction's rate is how fast an unreacted site is converted for good, if that were its only reaction. A product can fall back until its by-product leaves, or until a further step uses it up, which is assumed to take a second. Only the time that a site spends unreacted is counted, so a rate can exceed that step's. A layer's group that leaves as a molecule counts as lost only once it's in the gas. An H atom that splits off an arriving molecule on a metal is assumed not to return. The rate includes the wait for a molecule, so it can't exceed the collisions, and methods that all reach that limit may still differ on the barrier. Tunnelling, other conformers and a weakly bound molecule's free gliding are left out, so the spread isn't the whole error. These are single steps on an ideal face, and not rates of growth.", "celsius": [150, 250, 350], "pressures_Pa": {"precursor": 10, "inhibitor": 100, "co-reactant": 100}}, "surfaces": {"Cu(111)": {"is": "bare Cu(111)", "work_function_eV": {"r²SCAN+rVV10": 4.93}}, "SiO₂": {"is": "amorphous SiO₂ with 4.1 OH per nm²", "note": "This is one patch of 1.5 nm² of one glass, whose sites differ from each other and from other patches'. It has strained small rings, and hollows about 5 Å deep.", "slab's_band_edges_from_the_vacuum_eV": {"r²SCAN+rVV10": {"highest_filled": -8.15, "lowest_empty": -1.93}, "HSE06-D3(BJ)": {"highest_filled": -9.09, "lowest_empty": -1.75}}}}, "precursor_on_the_clean_surfaces": {"Cu(111)": {"cell": "0.88 nm², 64 atoms before the gas, 4×4 k-points and 510 eV", "whole_molecule": {"held_by": "2 bonds between its Hf and the face's Cu and 4 bonds between its Cl and the face's Cu", "shortest_distances_Å": {"its Hf to the face's Cu": 2.65, "its Cl to the face's Cu": 2.46}, "its_most_stretched_bond": "Hf–Cl, by 10%", "bader_charge_of_the_bound_molecule_e": -0.16, "binding_energy_eV": {"r²SCAN+rVV10": -1.17, "rev-vdW-DF2": -0.66, "optB88-vdW": -0.73, "spread": "0.51 eV (44%)"}, "vibrations": "calculated", "desorption": {"log10_prefactor_per_second_at_250_C": 17.7, "log10_rate_constant_per_second": {"r²SCAN+rVV10": [5.0, 7.5, 9.1], "rev-vdW-DF2": [11.0, 12.3, "at once"], "optB88-vdW": [10.2, 11.7, 12.6], "spread": [6.0, 4.8, null]}}}, "fastest_reaction_by_r²SCAN+rVV10_at_250_C": {"equation": "HfCpCl₃ → Hf(C₅H₅)Cl₂* + Cl*", "doubts": ["Some of these results are doubtful; see the notes after them."], "sort": "scission of its Hf–Cl bond", "lengths_at_its_top_Å": {"Hf–Cl, parting": 2.96}, "bader_charge_of_the_gas's_atoms_at_its_end_e": -0.2, "reaction_energy_eV": {"r²SCAN+rVV10": -1.33, "rev-vdW-DF2": -0.76, "optB88-vdW": -0.83, "spread": "0.57 eV (43%)"}, "vibrations": "calculated", "log10_prefactor_per_second_at_250_C": 12.6, "notes_on_the_results": {"doubts": ["By r²SCAN+rVV10 at 250 °C its product mostly falls back, so its rate rests on the assumed further step, and would be higher if that is quicker, as when its parts move apart on the metal or one of them desorbs."]}}, "other_reactions": [{"equation": "HfCpCl₃ → HfCl₃* + C₅H₅*", "r²SCAN+rVV10": {"reaction_energy_eV": -1.06}, "notes_on_the_results": {"doubts": ["At 250 °C its product mostly falls back."]}}]}, "SiO₂": {"whole_molecule": {"held_by": "2 bonds between its Hf and the face's O and 3 hydrogen bonds between its Cl and the face's H", "shortest_distances_Å": {"its Hf to the face's O": 2.35, "its Cl to the face's H": 2.23}, "its_most_stretched_bond": "Hf–Cl, by 6%", "bader_charge_of_the_bound_molecule_e": -0.01, "binding_energy_eV": {"r²SCAN+rVV10": -1.14, "rev-vdW-DF2": -0.85, "optB88-vdW": -1.12, "HSE06-D3(BJ)": -1.18, "ωB97M-V": -1.29, "spread": "0.44 eV (39%)"}, "vibrations": "calculated", "desorption": {"log10_prefactor_per_second_at_250_C": 19.0, "log10_rate_constant_per_second": {"r²SCAN+rVV10": [6.9, 9.2, 10.8], "rev-vdW-DF2": [10.3, 12.0, "at once"], "optB88-vdW": [7.1, 9.4, 10.9], "HSE06-D3(BJ)": [6.4, 8.8, 10.5], "ωB97M-V": [5.1, 7.8, 9.6], "spread": [5.2, 4.2, null]}}}, "fastest_reaction_by_r²SCAN+rVV10_at_250_C": {"equation": "O–H* + HfCpCl₃ → O–Hf(C₅H₅)Cl₂* + HCl", "doubts": ["Some of these results are doubtful; see the notes after them."], "sort": "exchange of its Cl with the face's O–H", "lengths_at_its_top_Å": {"O–H, parting": 1.41, "H–Cl, forming": 1.41, "Hf–O, forming": 2.04}, "reaction_energy_with_the_by_product_in_the_gas_eV": {"r²SCAN+rVV10": -0.43, "rev-vdW-DF2": -0.41, "optB88-vdW": -0.58, "HSE06-D3(BJ)": -0.58, "ωB97M-V": -0.48, "spread": "0.17 eV (40%)"}, "desorption_barrier_of_the_by_product_eV": {"r²SCAN+rVV10": 0.35, "rev-vdW-DF2": 0.31, "optB88-vdW": 0.39, "HSE06-D3(BJ)": 0.37, "ωB97M-V": 0.34, "spread": "0.08 eV (23%)"}, "vibrations": "calculated", "log10_prefactor_per_second_at_250_C": 12.6, "notes_on_the_results": {"doubts": ["Another proposed path, which might be lower, came to nothing in DFT.", "A path with a saddle 0.38 eV lower was passed over, for its poorer product or its other stages."]}}, "other_reactions": [{"equation": "O–H* + HfCpCl₃ → O–HfCl₃* + CpH", "r²SCAN+rVV10": {"reaction_energy_with_the_by_product_in_the_gas_eV": -0.46}, "notes_on_the_results": {"doubts": ["A neighbouring proton served, and at the path's end its group hasn't got the reacting group's own in return."]}}]}}, "inhibitor_on_the_clean_surfaces": {"Cu(111)": {"cell": "0.88 nm², 64 atoms before the gas, 4×4 k-points and 540 eV", "whole_molecule": {"held_by": "no bond or hydrogen bond, going by distances", "shortest_distances_Å": {"its O to the face's Cu": 2.33}, "bader_charge_of_the_bound_molecule_e": -0.06, "binding_energy_eV": {"r²SCAN+rVV10": -0.81, "rev-vdW-DF2": -0.54, "optB88-vdW": -0.69, "spread": "0.27 eV (33%)"}, "vibrations": "calculated", "desorption": {"log10_prefactor_per_second_at_250_C": 16.5, "log10_rate_constant_per_second": {"r²SCAN+rVV10": [7.9, 9.5, 10.6], "rev-vdW-DF2": [11.1, 12.2, 12.8], "optB88-vdW": [9.3, 10.7, 11.6], "spread": [3.2, 2.7, 2.2]}}}, "fastest_reaction_by_r²SCAN+rVV10_at_250_C": {"equation": "Hacac → acac* + H*, by O–H scission", "doubts": ["Some of these results are doubtful; see the notes after them."], "sort": "scission of its O–H bond", "lengths_at_its_top_Å": {"O–H, parting": 1.39}, "bader_charge_of_the_gas's_atoms_at_its_end_e": -1.04, "vibrations": "calculated", "log10_prefactor_per_second_at_250_C": 12.7, "notes_on_the_results": {"doubts": ["By r²SCAN+rVV10 at 250 °C its H could return within a second, so its rate holds only if that H is carried off.", "Its reaction energy is that of a lower form of the product, to which no way was calculated."]}}, "other_reactions": [{"equation": "Hacac → C₅H₇O₂* + H*, by C–H scission"}]}, "SiO₂": {"whole_molecule": {"held_by": "1 hydrogen bond between its O and the face's H", "shortest_distances_Å": {"its O to the face's H": 1.67}, "bader_charge_of_the_bound_molecule_e": 0.05, "binding_energy_eV": {"r²SCAN+rVV10": -1.15, "rev-vdW-DF2": -1.07, "optB88-vdW": -1.32, "HSE06-D3(BJ)": -1.18, "ωB97M-V": -1.15, "spread": "0.25 eV (22%)"}, "vibrations": "calculated", "desorption": {"log10_prefactor_per_second_at_250_C": 18.1, "log10_rate_constant_per_second": {"r²SCAN+rVV10": [5.5, 7.9, 9.5], "rev-vdW-DF2": [6.5, 8.7, 10.2], "optB88-vdW": [3.5, 6.3, 8.2], "HSE06-D3(BJ)": [5.1, 7.6, 9.3], "ωB97M-V": [5.5, 7.9, 9.6], "spread": [3.0, 2.4, 2.0]}}}, "fastest_reaction_by_r²SCAN+rVV10_at_250_C": {"equation": "OH* + Hacac → acac* + H₂O", "doubts": ["Some of these results are doubtful; see the notes after them."], "sort": "condensation of its O–H with the face's O–H group", "lengths_at_its_top_Å": {"O–H, parting": 1.37, "Si–O, parting": 1.82, "H–O, forming": 1.07, "Si–O, forming": 1.77}, "desorption_barrier_of_the_by_product_eV": {"r²SCAN+rVV10": 0.53, "rev-vdW-DF2": 0.36, "optB88-vdW": 0.45, "HSE06-D3(BJ)": 0.33, "ωB97M-V": 0.49, "spread": "0.20 eV (38%)"}, "vibrations": "calculated", "log10_prefactor_per_second_at_250_C": 11.8, "notes_on_the_results": {"doubts": ["A stretch of its way has no located saddle, and a higher one may lie there."]}}, "other_reactions": [{"equation": "Hacac → acac* + H*, by O–H scission, opening one of the face's Si–O bonds", "notes_on_the_results": {"doubts": ["At 250 °C its product mostly falls back."]}}]}}, "inhibitor_layers": {"Cu(111)": {"form": "a layer of C₅H₇O₂ from Hacac, held by O–Cu bonds (Hacac → C₅H₇O₂* + ½ H₂)", "molecules_in_the_cell": 4, "molecules_per_nm2": 2.7, "height_Å": 4.5, "bonds_to_the_face": {"O–Cu": {"for_each_molecule": 3.8, "mean_Å": 2.13}}, "share_of_the_face_hidden_from_above": 0.86, "widest_opening_from_above_Å": 1.4, "widest_opening_with_one_missing_Å": 4.9, "energy_of_adding_the_first_eV": {"r²SCAN+rVV10": -0.77, "rev-vdW-DF2": -0.24, "optB88-vdW": -0.4, "spread": "0.53 eV (69%)"}, "loss_by_H₂O": {"equation": "C₅H₇O₂* + H₂O → Hacac + OH*", "doubts": ["An estimate of a top's vibrations is raised by 0.13 eV at 500 K, which is the median excess of the calculated ones in like losses.", "Some of these results are doubtful; see the notes after them."], "reaction_energy_with_the_by_product_in_the_gas_eV": {"r²SCAN+rVV10": 0.63, "rev-vdW-DF2": 0.44, "optB88-vdW": 0.67, "spread": "0.23 eV (37%)"}, "vibrations": "calculated and estimated", "log10_rate_per_molecule_per_second": {"r²SCAN+rVV10": [-0.1, 1.2, 2.0], "rev-vdW-DF2": [1.9, 2.4, 2.6], "optB88-vdW": [-0.7, 0.8, 1.7], "spread": [2.6, 1.6, 0.9]}, "notes_on_the_results": {"doubts": ["A constrained structure stands in for its transition state, so its rate is rough.", "This is of H₂O's binding. The face has rearranged under the bound molecule, in that 2 of its Cu–O bonds parted. The binding includes that, and no barrier to it was searched for."]}}}, "SiO₂": {"doubts": ["Some of these results are doubtful; see the notes after them."], "molecules_in_the_cell": 1, "molecules_per_nm2": 0.7, "height_Å": 4.3, "bonds_to_the_face": {"O–Si": {"for_each_molecule": 2.0, "mean_Å": 1.82}}, "hydrogen_bonds": {"the face's O–H to its O": {"for_each_molecule": 1.0, "mean_Å": 1.97}}, "share_of_the_face_hidden_from_above": 0.24, "widest_opening_from_above_Å": 8.0, "face's_protons_left_in_the_cell": {"O–H": 7}, "energy_of_adding_the_first_eV": {"r²SCAN+rVV10": -1.19, "rev-vdW-DF2": -1.0, "optB88-vdW": -1.19, "HSE06-D3(BJ)": -1.16, "ωB97M-V": -1.25, "spread": "0.25 eV (21%)"}, "notes_on_the_results": {"doubts": ["By r²SCAN+rVV10 this form wouldn't be taken up in 100 s at 100 Pa and then stay for a second, between 100 and 300 °C, so the layer may not form.", "The layer that we call full hides 24% of the face, not counting the face's own groups, and has an opening 8.0 Å wide. One more molecule can be added, and only our criterion on its energy stops the layer there."]}}}, "precursor_on_a_full_layer": {"Cu(111)": {"cell": "1.48 nm², with 164 atoms in the slab and its layer, 2×2 k-points and a cutoff of 540 eV", "doubts": ["Some of these results are doubtful; see the notes after them."], "whole_molecule": {"held_by": "bonding of its Hf to an inhibitor's O, bonding of its Cl to the face's Cu and bonding of its Hf to the face's Cu", "shortest_distances_Å": {"its Cl to the face's Cu": 2.36, "its Hf to an inhibitor's O": 2.04}, "height_of_its_Hf_above_the_undisturbed_layer's_highest_heavy_atom_Å": -0.3, "bader_charge_of_the_bound_molecule_e": -0.12, "binding_energy_eV": {"r²SCAN+rVV10": -0.93, "rev-vdW-DF2": -0.56, "optB88-vdW": -0.81, "spread": "0.37 eV (40%)"}, "vibrations": "estimated", "desorption": {"log10_prefactor_per_second_at_250_C": 18.8, "log10_rate_constant_per_second": {"r²SCAN+rVV10": [9.0, 10.9, 12.2], "rev-vdW-DF2": ["at once", "at once", "at once"], "optB88-vdW": [10.5, 12.1, "at once"]}}}, "other_reactions": [{"equation": "HfCpCl₃ → Hf(C₅H₅)Cl₂* + Cl*", "doubts": ["Some of these results are doubtful; see the notes after them."], "notes_on_the_results": {"doubts": ["At 250 °C its product mostly falls back.", "Its own way in had a hump, which isn't counted, since in the learned potential another pose gets to the face more easily. No path between the two was searched.", "The search moved inhibitors by up to 5.7 Å across the face, and the energies include that. No barrier to those moves was calculated, so the layer may block more than this shows."]}}], "notes_on_the_results": {"doubts": ["The whole precursor also has a lower state between the inhibitors. The rates don't wait in it, and so may be too high where it's cool.", "The search moved inhibitors by up to 2.5 Å across the face, and the energies include that. No barrier to those moves was calculated, so the layer may block more than this shows."]}}, "SiO₂": "It wasn't calculated, since this layer isn't shown to stay at any of these temperatures, by any of the methods."}, "precursor_on_a_layer_with_one_molecule_missing": {"Cu(111)": {"cell": "1.48 nm², with 150 atoms in the slab and its layer, 2×2 k-points and a cutoff of 540 eV", "doubts": ["Some of these results are doubtful; see the notes after them."], "not_searched": ["No further reaction was searched, since in the learned potential the precursor reacts freely with the face itself."], "whole_molecule": {"held_by": "bonding of its Hf to the face's Cu and bonding of its Cl to the face's Cu", "shortest_distances_Å": {"its Cl to the face's Cu": 2.54, "its Hf to the face's Cu": 2.84}, "height_of_its_Hf_above_the_undisturbed_layer's_highest_heavy_atom_Å": -1.0, "bader_charge_of_the_bound_molecule_e": -0.29, "binding_energy_eV": {"r²SCAN+rVV10": -1.12, "rev-vdW-DF2": -0.67, "optB88-vdW": -0.87, "spread": "0.45 eV (40%)"}, "vibrations": "estimated", "desorption": {"log10_prefactor_per_second_at_250_C": 18.2, "log10_rate_constant_per_second": {"r²SCAN+rVV10": [6.2, 8.5, 10.0], "rev-vdW-DF2": [11.5, 12.8, "at once"], "optB88-vdW": [9.1, 10.9, 12.0], "spread": [5.3, 4.3, null]}}}, "fastest_reaction_by_r²SCAN+rVV10_at_250_C": {"equation": "HfCpCl₃ → Hf(C₅H₅)Cl₂* + Cl*", "doubts": ["Some of these results are doubtful; see the notes after them."], "sort": "scission of its Hf–Cl bond", "lengths_at_its_top_Å": {"Hf–Cl, parting": 3.02}, "reaction_energy_eV": {"r²SCAN+rVV10": -1.24, "rev-vdW-DF2": -0.72, "optB88-vdW": -0.92, "spread": "0.52 eV (42%)"}, "vibrations": "estimated", "log10_prefactor_per_second_at_250_C": 12.8, "notes_on_the_results": {"doubts": ["By r²SCAN+rVV10 at 250 °C its product mostly falls back, so its rate rests on the assumed further step, and would be higher if that is quicker, as when its parts move apart on the metal or one of them desorbs.", "The search moved inhibitors by up to 2.1 Å across the face, and the energies include that. No barrier to those moves was calculated, so the layer may block more than this shows."]}}, "notes_on_the_results": {"doubts": ["The search moved inhibitors by up to 2.0 Å across the face, and the energies include that. No barrier to those moves was calculated, so the layer may block more than this shows."]}}, "SiO₂": "It wasn't calculated, since this layer isn't shown to stay at any of these temperatures, by any of the methods."}, "comparison": {"about": "These are calculated steps on ideal slabs, and no forecast of whether or where a film grows, even where the methods agree. A rule that we built on such steps called 22 of 50 published cases of selective deposition rightly (44%), where always saying “no selectivity” gets 25. What follows comes from the same states as the rates above. The precursor's uptake is how often an empty site gains it for at least a second. Where the bound molecule stays that long, every collision is assumed to count, less any that a calculated saddle before that state turns back. Otherwise it's the collisions times the chance of its likeliest reaction that leaves its central atom there. It has a range where a product can fall back or carry that atom off, or where the whole molecule, if it ignored its neighbours, would fill most sites but leaves within a second, as the further step that uses that state up takes a second or no time. Where r²SCAN+rVV10 has a by-product leave within that second, its calculated exit is the further step, and gives no range. By our own criterion the inhibitor stays where a lone molecule takes the layer's form within 100 s at 100 Pa, and then can't return to the gas within a second. A form that loses an H to a metal, or an acidic one to a bare metallic nitride's N or a metal's adsorbed O (whose hop to the metal is assumed), stays instead unless it's over 0.2 eV uphill in free energy, with that H adsorbed or gone as H₂ at 0.1 Pa, and always where we lack the H's energy. The layer is then taken to be complete, unless heat removes one of its molecules, or takes one over the top of a scission on a metal (other than a β hydrogen's), within a second, which may only thin it, and the precursor then has no rate. Nor has it where a form that wouldn't last crosses such a top, or loses one of two fragments other than H, sooner than it returns to the gas. Otherwise, where no form stays the surface is taken to be clean, though a few molecules may still break there, and where only another form does, whose layer wasn't calculated, the precursor has no rate. A layer is full by our own cut-off on what a further molecule gains, and a missing molecule's site is as it was before the inhibitor came. Further bonds, cross-links and reactions of a molecule's leftover ligands are left out, and only a few sorts of loss were searched. A form that has given off a by-product is assumed not to return, though on a hydroxylated oxide it might, by taking a neighbouring OH's proton.", "the_inhibitor's_fate": {"Cu(111)": {"note": "These leave out its decomposition, which has no calculated rate.", "r²SCAN+rVV10": ["stays unless it decomposes", "stays unless it decomposes", "stays unless it decomposes"], "rev-vdW-DF2": ["doesn't stay", "doesn't stay", "doesn't stay"], "optB88-vdW": ["reacts too slowly to stay", "stays only if its by-product can't return", "doesn't stay"]}, "SiO₂": {"r²SCAN+rVV10": ["reacts too slowly to stay", "doesn't stay", "doesn't stay"], "rev-vdW-DF2": ["reacts too slowly to stay", "doesn't stay", "doesn't stay"], "optB88-vdW": ["reacts too slowly to stay", "doesn't stay", "doesn't stay"], "HSE06-D3(BJ)": ["reacts too slowly to stay", "doesn't stay", "doesn't stay"], "ωB97M-V": ["reacts too slowly to stay", "reacts too slowly to stay", "doesn't stay"]}}, "log10_of_the_precursor's_uptake_on_Cu(111)_over_that_on_SiO₂": {"without the inhibitor": {"r²SCAN+rVV10": ["-1.7 to 1.2", "-3.5 to 2.2", "-4.8 to 2.8"], "rev-vdW-DF2": ["-7.4 to 2.1", "-8.1 to 2.4", "-8.6 to 2.3"], "optB88-vdW": ["-8.7 to 0.1", "-9.6 to 0.7", "-9.9 to 1.0"], "spread": [7.0, 6.1, 5.1]}}, "at_250_C": {"the inhibitor": "By r²SCAN+rVV10, on Cu(111) the inhibitor stays unless it decomposes, and on SiO₂ it doesn't stay. On Cu(111) the layer's form lasts only if the H that it loses is carried off. On Cu(111) H₂O removes a better-held molecule of the layer in very roughly 10^-1 s (C₅H₇O₂* + H₂O → Hacac + OH*, +0.6 eV). What that leaves can differ from the calculated gap. On Cu(111) no rate is given for the layer's loss by heat. On SiO₂ the inhibitor would react in about 10^3.6 s, so a longer dose or a slightly lower barrier would leave some of it. By rev-vdW-DF2, on Cu(111) it doesn't stay.", "without the inhibitor": "By r²SCAN+rVV10, on Cu(111) the precursor is taken up by reacting (HfCpCl₃ → Hf(C₅H₅)Cl₂* + Cl*), at about 10^-2 s⁻¹, or at about 10^4 s⁻¹ if that product, which can fall back, is used up at once. On SiO₂ the precursor is taken up by reacting (O–H* + HfCpCl₃ → O–Hf(C₅H₅)Cl₂* + HCl), at about 10^2 s⁻¹. On SiO₂ that reaction may have an easier way than the one that is given, so the rate may be too low. Its calculated uptake is left undecided between the two by all 3 methods."}}, "run_times": {"about": "Measured hours of all the calculations that this pair draws on, most of which other records share. A card is a GPU.", "programs": ["dft", "dft", "PET-MAD-S 1.6.0", "dft-python", "simple-dftd3 1.7"], "r²SCAN+rVV10": {"core_hours": 1660.88, "card_hours": 0.05}, "rev-vdW-DF2": {"core_hours": 227.97}, "optB88-vdW": {"core_hours": 178.47}, "HSE06-D3(BJ)": {"core_hours": 12.62, "card_hours": 0.06}, "ωB97M-V": {"core_hours": 29.53, "card_hours": 0.13}, "searches, and other runs": {"core_hours": 753.71, "card_hours": 0.29}}}